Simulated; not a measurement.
{"formula": "C22H12Br2N2O2", "space_group": "Pc", "property": "orbital make-up of the electronic states", "method": {"name": "r²SCAN+rVV10, with Löwdin's projections of the states", "program": "our DFT code", "known_error": "In our tests on 61 crystals, our DFT code and VASP agreed within 0.05 eV on a centre and 1 point on a share nine times in ten, but another choice of orbitals often changes a share by 10 to 60% of itself, and typically moves a centre by 0.1 eV, or by 0.3 for an early metal's d and 0.7 for a metal's p."}, "notes": ["Our DFT code projects the states on free atoms' orbitals, made orthogonal by Löwdin's method, and our own script averages over energy, so counts and shares are approximate.", "A shell's centre is the mean energy of the middle 80% of its filled states, over all its element's atoms, and its marks are the means around their 10% and 90% points. Its count includes its share of the bonds, so a formally empty shell has one too.", "Energies are from the valence-band top, and states are counted down to −12 eV. A shell may have gaps between its marks, so its centre is a mean and needn't be a level. Weight in a distant band can pull a mark far out, and the centre too.", "The shares of the highest filled and the lowest empty state are means over any states that are degenerate with them. Those within 0.3 eV can differ, since a flatter band nearby can outweigh that state.", "The rest of the states lies in shells that aren't named, such as most elements' outer s, or in no orbital, as between the atoms.", "These states are calculated without spin–orbit coupling, which would split Br 4p."], "caution": "Some of these results are doubtful; see the notes after them.", "values": {"filled_shells": {"C 2p": {"electrons_per_atom": 2.7, "centre_eV": -5.25, "lower_mark_eV": -9.7, "upper_mark_eV": -1.5}, "H 1s": {"electrons_per_atom": 0.7, "centre_eV": -6.21, "lower_mark_eV": -10.0, "upper_mark_eV": -3.6}, "O 2p": {"electrons_per_atom": 3.9, "centre_eV": -5.44, "lower_mark_eV": -9.1, "upper_mark_eV": -1.8}, "N 2p": {"electrons_per_atom": 2.4, "centre_eV": -5.82, "lower_mark_eV": -9.2, "upper_mark_eV": -1.4}, "Br 4p": {"electrons_per_atom": 5.0, "centre_eV": -3.27, "lower_mark_eV": -6.5, "upper_mark_eV": -1.9}}, "shares_within_0.3_eV_of_the_valence_band_top_percent": {"C 2p": 94, "N 2p": 2, "Br 4p": 2, "O 2p": 1, "the rest": 1}, "shares_within_0.3_eV_of_the_conduction_band_bottom_percent": {"C 2p": 39, "N 2p": 32, "O 2p": 23, "Br 4p": 3, "the rest": 3}, "shares_of_the_highest_filled_state_percent": {"C 2p": 90, "N 2p": 4, "O 2p": 2, "Br 4p": 2, "the rest": 1}, "shares_of_the_lowest_empty_state_percent": {"C 2p": 40, "N 2p": 31, "O 2p": 23, "Br 4p": 3, "the rest": 3}}, "structure": {"cell": {"a": 7.732, "b": 7.515, "c": 16.082, "beta": 110.02}, "sites": [["C", "2a", 0, 0.0197, 0], ["C", "2a", 0.0504, 0.0514, 0.6782], ["C", "2a", 0.0838, 0.4409, 0.1379], ["C", "2a", 0.0841, 0.4105, 0.2218], ["C", "2a", 0.0789, 0.0919, 0.7686], ["C", "2a", 0.1662, 0.057, 0.5533], ["C", "2a", 0.1917, 0.0939, 0.6435], ["C", "2a", 0.2455, 0.3975, 0.1204], ["C", "2a", 0.2357, 0.1729, 0.821], ["C", "2a", 0.2416, 0.3403, 0.2891], ["C", "2a", 0.3107, 0.1015, 0.5205], ["C", "2a", 0.3573, 0.1734, 0.6989], ["C", "2a", 0.3806, 0.2153, 0.7882], ["C", "2a", 0.3984, 0.2972, 0.2728], ["C", "2a", 0.4031, 0.3246, 0.1865], ["C", "2a", 0.4705, 0.1759, 0.5738], ["C", "2a", 0.5, 0.2134, 0.6648], ["C", "2a", 0.5448, 0.295, 0.8415], ["C", "2a", 0.6638, 0.2887, 0.7212], ["C", "2a", 0.6861, 0.3282, 0.8087], ["C", "2a", 0.8626, 0.0599, 0.0346], ["C", "2a", 0.8874, 0.0266, 0.1228], ["H", "2a", -0.0304, 0.0585, 0.7939], ["H", "2a", 0.2354, 0.3239, 0.3549], ["H", "2a", 0.2535, 0.208, 0.8888], ["H", "2a", 0.2908, 0.0746, 0.4515], ["H", "2a", 0.5789, 0.2083, 0.5479], ["H", "2a", 0.5598, 0.331, 0.9089], ["H", "2a", 0.7728, 0.3161, 0.695], ["H", "2a", 0.7351, 0.1191, 0.9923], ["H", "2a", 0.8136, 0.3875, 0.8515], ["H", "2a", 0.7806, 0.0615, 0.1494], ["H", "2a", 0.9793, 0.0482, 0.9311], ["H", "2a", 0.9617, 0.438, 0.2378], ["O", "2a", 0.2075, 0.4621, 0.971], ["O", "2a", 0.4747, 0.3445, 0.0695], ["N", "2a", 0.2861, 0.4118, 0.0463], ["N", "2a", 0.5379, 0.294, 0.1554], ["Br", "2a", 0.6087, 0.2054, 0.3604], ["Br", "2a", 0.8788, 0.4662, 0.5478]], "relaxed_in": "r²SCAN+rVV10", "starting_structure": "a measured one from the Crystallography Open Database"}, "ground_state": {"method": "r²SCAN+rVV10", "program": "our DFT code", "energy_above_hull_meV_per_atom": 396, "magnetic_order": "none"}, "notes_on_the_results": {"notes": ["What a shell has below the lowest energy that is counted, as in the 2s bands of N, O and F, is left out, so its count can be short. That limit may run through a band here, so the marks and centres of H 1s may depend on it.", "The remaining notes are on the crystal's structure and ground state.", "In our tests on crystals of molecules, so narrow a gap in r²SCAN+rVV10 was typically 25 to 40% narrower than HSE06's, which may itself be too narrow."]}, "run_times": {"this_property": ["Our DFT code, r²SCAN+rVV10 single point with density of states (80 atoms, 48 k-points, 256-point k-mesh for the density of states): 13 min on 16 vCPUs (Intel Xeon)."]}}